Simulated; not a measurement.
{"formula": "BiCuPtS3", "space_group": "P2_12_12_1", "property": "point defect", "of": {"defect": "N on S's site", "site": ["S", "4a", 0.2392, 0.1266, 0.9109]}, "method": {"name": "HSE06 supercell at one k-point, with the atoms held where r²SCAN left them after a search in PBEsol, and corrected for its size", "program": "VASP 6.6.1, with our DFT code for the band gap and the permittivities, and pydefect 0.10.1 for the correction", "known_error": "Only two deep acceptors' levels were checked, which were 0.06 and 0.13 eV deeper than measured."}, "notes": ["Charges from +1 to −1 were calculated, in a supercell of 96 atoms whose images lie 12.6 Å apart. There, at one mean-value k-point, away from Γ, VASP relaxed twelve defect structures with PBEsol, and then, with r²SCAN, the best at each charge that the defect held. A relaxation stops, often at its first step in the second functional, once it is predicted to gain under 4 meV more in the first or 8 meV in the second, and that gain is counted. One that runs out of steps may have up to 50 meV left. The size correction (after Kumagai and Oba) uses a static permittivity of 26 to 30 by axis. Of three sites it is on the one that is lowest at a charge of −1, by 0.04 and 0.17 eV in PBEsol. Its other charges were started only there, and on another site its levels may differ.", "This method can miss carriers that trap themselves on low-spin Co in its oxides, so it may miss one on Pt here, and a shallow level may in truth be deep.", "Only the nearest neighbours are listed, so longer bonds may be left out.", "A shallow level's depth isn't the hybrid's own, since the model takes its mass and permittivity from the study in r²SCAN.", "The remaining notes are on the crystal's structure and ground state.", "The ground state's band edges weren't searched for again with spin–orbit coupling, so its gap with that may be too wide. The ground state's two gaps alone don't show whether spin–orbit coupling has inverted the bands.", "r²SCAN puts Cu's and Ag's filled d levels too high, so such a compound's gap is typically 0.6 to 1.1 eV too narrow, and can close.", "With spin–orbit coupling a gap in r²SCAN is usually too narrow, unless the bands are inverted, so it needn't be nearer the real one than the gap without."], "caution": "Some of these results are doubtful; see the notes after them.", "values": {"host_band_gap_eV": 1.28, "stable_charges": [0, -1], "transition_levels": [{"charges": "0/-1", "above_valence_band_eV": 0.01, "below_conduction_band_eV": 1.26, "kind": "shallow acceptor"}]}, "structure": {"cell": {"a": 4.951, "b": 7.755, "c": 12.642}, "sites": [["Bi", "4a", 0.0901, 0.1191, 0.1307], ["Cu", "4a", 0.0226, 0.119, 0.4389], ["Pt", "4a", 0.0049, 0.6324, 0.7496], ["S", "4a", 0.2342, 0.6357, 0.9127], ["S", "4a", 0.2392, 0.1266, 0.9109], ["S", "4a", 0.2379, 0.3809, 0.704]], "relaxed_in": "r²SCAN", "starting_structure": "a calculated one from the Materials Project"}, "ground_state": {"method": "r²SCAN", "program": "our DFT code", "energy_above_hull_meV_per_atom": 0, "magnetic_order": "none"}, "notes_on_the_results": {"notes": ["VASP then ran HSE06 on three of the defect's structures and on the perfect cell, with the atoms held. Those are the states that were stable in r²SCAN or might become so, and the hybrid hasn't tested any other charge. The valence-band top is the perfect cell's highest level, moved by r²SCAN's step from its k-point to the true top, and the gap of 1.3 eV is HSE06's by our DFT code. These values leave out spin–orbit coupling, which narrows the ground state's gap by 0.21 eV.", "As the Fermi level rises through the gap, the defect's charge goes from 0 to −1. (0/−1) is shallow: no deeper state of its hole was found, and a hydrogen-like model with a calculated band mass of 0.7 free-electron masses binds it by roughly 0.012 eV. No positive state was found to be stable in the gap (though +1 misses by only 0.02 eV).", "Counting from the valence-band top, the study from r²SCAN's energies, in the same gap, has (0/−1) shallow, about 0.012 eV from the valence-band top by a hydrogen-like model.", "At a charge of −1, it has 1 Cu at 2.01 Å, 1 Pt at 2.16 Å and 2 Bi at 2.25 to 2.36 Å, where S had 1 Cu at 2.27 Å, 1 Pt at 2.36 Å and 2 Bi at 2.68 to 2.88 Å.", "In HSE06 some of the charge is in a band at a charge of 0, so that state is left out.", "These further numbers aren't settled. A state at a charge of 0 isn't counted, since some of the charge is in a band. If it is counted, then by HSE06's own states, at +1, 0 and −1, (0/−1) lies 0.13 eV above the valence-band top. The energy of so spread a hole depends on the cell. At its one k-point, the perfect crystal's highest filled level lies 0.07 eV below the valence-band top, and the hole gains up to 0.07 eV by exchange with itself."]}, "run_times": {"this_property": ["Our DFT code, r²SCAN single point (24 atoms, 24 k-points): 28 s on 4 vCPUs (AMD EPYC).", "Our DFT code, HSE06 single point with band energies (24 atoms, 54 k-points, bands at 7 k-points): 7.6 min on 32 vCPUs (AMD EPYC).", "Our DFT code, r²SCAN single point with band energies (24 atoms, 48 k-points, bands at 4 k-points): 53 s on 4 vCPUs (AMD EPYC).", "Our DFT code, r²SCAN DFPT Γ-point phonons, permittivity and Born charges with their ground state (24 atoms, 96 k-points, 288-point k-mesh for the density and further k-points of its own for the field's response): 14 min on 16 vCPUs (AMD EPYC).", "pydefect, finite-size charge corrections, 13 runs: 2 to 5 s each on 4 vCPUs, summing to 35 s.", "Its runs, timed or not, include those on the perfect crystal, and the semilocal search for the defect's structures."]}}